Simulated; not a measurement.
{"material": "amorphous Lu₃₇Hf₃₄Ti₂₉ oxide", "nominal_atomic_percent": {"Hf": 12.08, "Lu": 13.14, "O": 64.48, "Ti": 10.3}, "how_its_cells_were_made": "The learned potential PET-MAD-S 1.6 cooled 6 melts of about 99 atoms (starting temperature 4200 to 4500 K) at 92 to 98 K/ps, with its pressure corrected to DFT's, to 45% of their starting temperature, and then to 300 K in a few ps. VASP, in r²SCAN+rVV10 without spin, then relaxed each glass's atoms and volume at 0 K. Springs kept the hot anions from pairing. So fast a quench leaves more disorder than a real glass has, and the composition may really crystallise or unmix.", "cell": "Number 4 of 6. One cell's values scatter about the glass's.", "atoms_in_the_cell": {"Hf": 12, "Lu": 12, "O": 62, "Ti": 10}, "structure": {"method": "A learned potential's quench, last relaxed in r²SCAN+rVV10 by our DFT code.", "cubic_cell_side_angstrom": 10.68, "positions_angstrom": {"Hf": [[3.8, 4.9, 5.76], [3.6, 8.61, 9.78], [6.23, 6.43, 8.05], [4.56, 3.5, 2.01], [1.42, 6.23, 8.22], [9.59, 9.41, 0.68], [7.04, 9.81, 8.34], [0.86, 6.79, 0.52], [8.97, 6.31, 2.93], [9.0, 9.25, 5.02], [3.74, 7.6, 2.88], [3.62, 3.75, 8.9]], "Lu": [[10.07, 8.7, 8.09], [6.38, 7.52, 4.87], [1.51, 5.08, 3.42], [6.96, 0.63, 2.88], [6.65, 3.87, 5.14], [9.07, 1.35, 6.52], [3.01, 2.03, 4.5], [1.88, 9.43, 5.82], [1.23, 0.8, 8.94], [6.56, 2.81, 8.26], [6.37, 8.37, 0.94], [9.25, 1.97, 9.96]], "O": [[9.43, 7.51, 6.25], [0.64, 1.66, 5.4], [2.55, 2.26, 7.98], [1.09, 8.87, 0.62], [1.47, 7.83, 7.14], [2.38, 7.09, 9.83], [0.44, 4.89, 1.37], [2.03, 3.87, 5.33], [10.43, 2.33, 7.97], [0.61, 10.29, 7.33], [8.43, 1.76, 1.27], [7.91, 9.73, 1.64], [5.59, 9.85, 9.93], [3.08, 10.28, 8.56], [6.83, 8.1, 7.14], [10.18, 10.61, 9.84], [8.61, 9.96, 6.92], [10.58, 10.6, 2.06], [1.74, 4.55, 9.66], [3.03, 0.11, 0.5], [4.84, 1.8, 9.19], [0.68, 2.21, 0.03], [7.88, 5.28, 7.24], [8.29, 7.96, 3.73], [5.56, 4.96, 1.28], [7.31, 2.38, 6.37], [9.74, 7.43, 1.4], [4.64, 3.77, 4.13], [5.38, 10.19, 1.8], [10.39, 5.87, 4.15], [7.83, 5.6, 4.58], [6.81, 9.78, 4.71], [5.77, 7.36, 2.84], [10.32, 2.72, 3.08], [5.54, 4.64, 9.13], [5.55, 5.86, 6.11], [9.58, 3.61, 5.67], [5.0, 1.02, 4.06], [3.5, 3.33, 0.23], [2.54, 3.42, 2.48], [8.91, 0.6, 4.36], [2.46, 9.11, 3.1], [10.56, 6.95, 9.37], [5.59, 1.96, 1.37], [6.99, 6.61, 10.1], [4.73, 7.59, 8.63], [0.21, 5.15, 7.02], [4.21, 8.07, 0.89], [7.79, 1.04, 8.67], [4.37, 8.69, 4.91], [5.56, 0.09, 7.09], [8.24, 4.86, 1.63], [7.33, 2.81, 3.43], [2.3, 6.51, 1.97], [7.86, 3.62, 9.84], [8.29, 8.92, 9.64], [4.71, 3.25, 6.88], [3.18, 6.22, 4.37], [0.19, 9.66, 4.6], [3.15, 5.3, 7.61], [3.3, 0.44, 5.94], [1.87, 0.92, 3.15]], "Ti": [[4.85, 0.52, 0.44], [0.02, 1.0, 3.72], [1.78, 10.19, 1.85], [0.45, 3.32, 6.46], [6.92, 4.94, 0.06], [9.22, 5.64, 6.08], [1.6, 3.6, 0.62], [8.71, 3.13, 2.33], [5.12, 10.34, 5.25], [3.97, 0.94, 7.72]]}}, "density": {"method": "The volume that VASP's r²SCAN+rVV10 gave after the learned potential's quench.", "known_error": "It was 4% from the measured density (root mean square) in 45 oxide glasses and dense films.", "g_per_cm3": 7.79}, "thermal_conductivity": {"method": "Calculated by the harmonic theory of Allen and Feldman, in r²SCAN+rVV10 without spin, by our plane-wave PAW DFT code. That relaxed the cell's atoms again at its volume, to 0.003 eV/Å, and found its force constants by perturbation theory, at 500 eV and Γ. They were interpolated to 4×4×4 wavevectors, with the long-ranged forces of the Born charges. A mode's diffusivity sums its couplings to the others by the heat flux, and we gave that sum's delta function a Gaussian's standard deviation of 1.1 meV, which is four spacings of the lower half of the modes. The modes have Bose–Einstein statistics, and the structure is frozen at every temperature. Anharmonicity, the long free paths of sound waves, any electrons' heat and a film's interfaces are left out.", "known_error": "It usually reads low, and it failed its check on films. For about 55 bulk oxide glasses at room temperature, it gave a median 0.8 of the measured value, and 0.65 to 1.1 for eight in ten. About a quarter of those were measured as diffusivities, which we multiplied by our own heat capacities. For 19 oxide and nitride films the median was 0.8 too, but that range was 0.5 to 1.6, and it predicted the changes between one laboratory's films no better than assuming none. In–Zn and In–Ga–Zn oxides read 0.45 to 0.75, and no oxide of Hf or Zr could be checked. Other temperatures are nearly unchecked, and the cold values can be much lower still, as Si₃N₄'s was at 100 K.", "cautions": ["Some of these results are doubtful; see the notes after them."], "at_300_k_w_per_m_k": 0.797, "along_x_y_and_z_at_300_k_w_per_m_k": [0.775, 0.808, 0.809], "by_temperature_w_per_m_k": {"100 K": 0.398, "150 K": 0.545, "200 K": 0.657, "250 K": 0.738, "300 K": 0.797, "400 K": 0.872, "500 K": 0.914, "600 K": 0.939}, "notes_on_the_results": {"cautions": ["In this cell, some interpolated modes away from Γ are imaginary, and are left out."]}}, "dielectric_response": {"method": "Perturbation theory in r²SCAN+rVV10 by our DFT code, on a shifted 2×2×2 mesh, with the ions' part from the harmonic modes at Γ. One soft mode can dominate that part in a cell.", "known_error": "These weren't themselves checked against measurements. In 356 oxide cells both constants were a median 2% above those of a method in VASP, whose static constant erred by about 25% against measured oxides. That one was 1.6 to 1.8 times too high for five of nine films with much La or Zr, and only 0.4 to 0.6 of the four highest measured constants, those of Nb₂O₅, SrTa₂O₆, LaLuO₃ and a bismuth borate.", "electronic_dielectric_constant": 4.4, "static_dielectric_constant": 23.9, "mean_born_charges_e": {"Hf": 5.14, "Lu": 3.78, "O": -2.46, "Ti": 4.55}}, "run_times": ["r²SCAN+rVV10 relaxation, perturbation theory with a field and Allen–Feldman sums in our DFT code (96 atoms): 749 s on 16 vCPUs (AMD EPYC)."]}